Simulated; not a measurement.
{"formula": "HgAsP", "space_group": "Cm", "property": "relaxed structure and formation energy", "method": {"name": "r²SCAN+rVV10", "program": "our DFT code", "known_error": "On layered crystals in our tests, it missed measured formation enthalpies by 0.08 eV per atom and volumes by 1.9% on average. Its competing phases and elements may have used one too. Put on one zero, their energies agreed within 0.13 meV per atom in nine of ten, but about one magnetic run in fifty ended in another state."}, "notes": ["A learned potential took the relaxation's first steps, and DFT finished it. No distortion of lower symmetry was looked for, except any that an order of spins or orbitals brings, so the crystal may be unstable against one.", "The values with spin–orbit coupling rest on a further run, with no atom moved. All the others leave it out. In our tests on six compounds, our DFT code and VASP differed by 0.01 eV per atom on average in the coupling's effect on the formation energy.", "The hull is built from a list of measured and predicted phases of these elements, in the same method. Most of those were relaxed by a learned potential and then loosely by DFT, which in a few left the potential's cell as it was.", "The states at the Fermi level are averaged over about 0.1 eV.", "Our list of phases has no other structure of this formula, so none was compared."], "structure": {"cell": {"a": 8.132, "b": 3.441, "c": 5.045, "beta": 104.61}, "sites": [["Hg", "2a", 0, 0, 0], ["As", "2a", 0.284, 0, 0.3745], ["P", "2a", 0.7225, 0, 0.6475]], "relaxed_in": "r²SCAN+rVV10", "before_relaxation": {"source": "a calculated one from the Alexandria database", "space_group": "Cm", "cell": {"a": 8.375, "b": 3.47, "c": 5.274, "beta": 107.21}, "sites": [["Hg", "2a", 0, 0, 0], ["As", "2a", 0.2872, 0, 0.3822], ["P", "2a", 0.7214, 0, 0.6377]]}}, "values": {"formation_energy_eV_per_atom": 0.041, "energy_above_hull_meV_per_atom": 41, "cohesive_energy_eV_per_atom": 2.41, "band_gap_eV": 0.0, "states_at_fermi_level_per_eV_per_atom": 0.16, "unenhanced_sommerfeld_coefficient_mJ_per_K2_per_mol_of_atoms": 0.38, "density_g_per_cm3": 7.45, "volume_Å3_per_atom": 22.77, "magnetic_order": "none", "formation_energy_with_spin_orbit_eV_per_atom": 0.031, "band_gap_with_spin_orbit_eV": 0.0, "states_at_fermi_level_with_spin_orbit_per_eV_per_atom": 0.16, "dimensions_of_bonding": 2, "is_polar": true, "nearest_neighbours_Å": {"As–P": 2.34, "Hg–P": 2.5}, "neighbours": {"Hg": "1 P at 2.50 Å and 3 As (1 at 2.59 and 2 at 3.36 Å) [HgPAs₃, with angles of 62, 84, 95 and 179°; 2 more P at 3.32 Å]", "As": "2 P at 2.34 Å (95° apart) and 3 Hg (1 at 2.59 and 2 at 3.36 Å)", "P": "2 As at 2.34 Å and 1 Hg at 2.50 Å"}, "shortest_distances_of_other_pairs_Å": {"Hg–Hg": 3.44}, "lowest_mixture_of_other_formulas": [{"formula": "As", "share_of_atoms": 0.333}, {"formula": "Hg", "share_of_atoms": 0.333}, {"formula": "P", "share_of_atoms": 0.333}], "energy_above_that_mixture_meV_per_atom": 41}, "notes_on_the_results": {"notes": ["The strongest bonds, judged by their lengths, form layers, and the shortest contact between those is Hg–P at 3.32 Å.", "The formation energy is relative to solid Hg, grey As and black P (measured enthalpies usually start from red P or else from white P, which lies higher).", "No lower state came from starting with parallel spins.", "It has no gap, as the valence and conduction bands overlap, by at least 0.69 eV.", "With spin–orbit coupling it has no gap, as the valence and conduction bands overlap by at least 0.70 eV. Without it there is none, as they overlap by at least 0.69 eV. The two overlaps come from different k-points, so a change in them needn't all be the coupling's."]}, "run_times": {"relaxation_and_ground_state": ["The learned potential PET-MAD, first guess at the structure, which DFT may not use (3 atoms): 12 s on 4 vCPUs (AMD EPYC).", "Our DFT code, r²SCAN+rVV10 single point, 4 runs (3 atoms): from 10 s (480 k-points, light settings) to 17 s (480 k-points, spin-polarised, light settings) on 4 vCPUs (AMD EPYC), summing to 59 s.", "Our DFT code, r²SCAN+rVV10 relaxation, 2 runs (3 atoms, 9 steps): 16 s (576 k-points) and 40 s (3,388 k-points) on 16 vCPUs (AMD EPYC).", "Our DFT code, r²SCAN+rVV10 single point with band energies, 2 runs (3 atoms, 672 k-points): 10 s (bands at 828 k-points) and 20 s (bands at 3,194 k-points) on 16 vCPUs (AMD EPYC).", "Our DFT code, r²SCAN+rVV10 single point with band energies (3 atoms, 672 k-points, bands at 33 k-points): 16 s on 4 vCPUs (AMD EPYC).", "Our DFT code, r²SCAN+rVV10 single point with density of states (3 atoms, 2,304 k-points): 14 s on 16 vCPUs (AMD EPYC).", "Our DFT code, r²SCAN+rVV10+SOC single point with density of states (3 atoms, 2,304 k-points): 41 s on 16 vCPUs (AMD EPYC).", "Our DFT code, r²SCAN+rVV10+SOC single point with band energies (3 atoms, 2,304 k-points, bands at 13 k-points): 31 s on 16 vCPUs (AMD EPYC).", "Together these used 52 vCPU-minutes."]}}